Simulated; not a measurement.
{"formula": "AgAlGeSe4", "space_group": "I-4", "property": "infrared spectrum", "method": {"name": "r²SCAN+rVV10, from the harmonic vibrations at Γ and the Born charges, with the response to a field in r²SCAN", "program": "dft", "known_error": "In our tests of r²SCAN on 200 measured infrared and Raman lines of 41 crystals, half of the frequencies were within 1.6% and nine in ten within 7%, soft ones worst, but no intensity was compared with a measurement."}, "notes": ["By symmetry, the optical modes are 3A, seen in Raman spectra alone; and 5B + 5E, seen in both Raman and infrared spectra.", "Only a few kinds of bond are examined in naming a mode's motion, so it may also stretch others.", "The lines are at their harmonic, transverse frequencies. Stability away from Γ wasn't calculated. Intensities are areas, averaged over directions and for a mole of the formula as it's written. A relative one has the largest as 100, and is null where symmetry forbids the line. Brackets give the direction of the field that is absorbed. Only the main shares of the kinetic energy are given.", "The remaining notes are on the crystal's structure and ground state.", "r²SCAN+rVV10 puts Cu's and Ag's filled d levels too high, so such a compound's gap is typically 0.6 to 1.1 eV too narrow, and can close."], "values": {"infrared_active_lines": 10, "strongest_line_cm-1": 365, "its_intensity_km_per_mol": 573, "total_intensity_km_per_mol": 1528, "highest_polar_longitudinal_frequency_cm-1": 383, "lines": [{"frequency_cm-1": 50, "symmetry": "E (⊥ c)", "relative_intensity": 0, "raman_active": true, "kinetic_energy": "Se 50%, Ag 45%"}, {"frequency_cm-1": 67, "symmetry": "B (∥ c)", "relative_intensity": 0, "raman_active": true, "kinetic_energy": "Ag 61%, Se 21%, Ge 16%"}, {"frequency_cm-1": 114, "symmetry": "E (⊥ c)", "relative_intensity": 2, "raman_active": true, "kinetic_energy": "Se 63%, Ge 26%"}, {"frequency_cm-1": 134, "symmetry": "B (∥ c)", "relative_intensity": 5, "raman_active": true, "kinetic_energy": "Se 83%"}, {"frequency_cm-1": 135, "symmetry": "A", "relative_intensity": null, "raman_active": true, "kinetic_energy": "Se 100%"}, {"frequency_cm-1": 151, "symmetry": "E (⊥ c)", "relative_intensity": 9, "raman_active": true, "kinetic_energy": "Se 67%, Ag 29%"}, {"frequency_cm-1": 167, "symmetry": "B (∥ c)", "relative_intensity": 10, "raman_active": true, "kinetic_energy": "Se 74%"}, {"frequency_cm-1": 178, "symmetry": "A", "relative_intensity": null, "raman_active": true, "kinetic_energy": "Se 100%"}, {"frequency_cm-1": 211, "symmetry": "A", "relative_intensity": null, "raman_active": true, "kinetic_energy": "Se 100%"}, {"frequency_cm-1": 266, "symmetry": "E (⊥ c)", "relative_intensity": 61, "raman_active": true, "kinetic_energy": "Ge 56%, Se 44%", "motion": "stretches Ge–Se"}, {"frequency_cm-1": 276, "symmetry": "B (∥ c)", "relative_intensity": 57, "raman_active": true, "kinetic_energy": "Se 46%, Ge 43%", "motion": "stretches Ge–Se"}, {"frequency_cm-1": 304, "symmetry": "B (∥ c)", "relative_intensity": 23, "raman_active": true, "kinetic_energy": "Al 69%, Ge 15%, Se 15%", "motion": "stretches Al–Se"}, {"frequency_cm-1": 365, "symmetry": "E (⊥ c)", "relative_intensity": 100, "raman_active": true, "kinetic_energy": "Al 82%, Se 16%", "motion": "stretches Al–Se"}]}, "structure": {"cell": {"a": 5.79, "c": 10.365}, "sites": [["Ag", "2a", 0, 0, 0], ["Al", "2c", 0, 0.5, 0.25], ["Ge", "2b", 0, 0, 0.5], ["Se", "8g", 0.223, 0.2377, 0.6389]], "relaxed_in": "r²SCAN+rVV10", "starting_structure": "a calculated one, made by putting other elements into a structure from the Materials Project or the Crystallography Open Database and relaxing it with the learned potential PET-OMat"}, "ground_state": {"method": "r²SCAN+rVV10", "program": "dft", "energy_above_hull_meV_per_atom": 0, "magnetic_order": "none"}, "notes_on_the_results": {"notes": ["The Born charges, as means over directions and each element's atoms, are 1.03 for Ag, 2.57 for Al, 2.77 for Ge and −1.59 for Se. A line's dipole needn't follow from the mean Born charges, since their principal values run from −2.36 to −0.90 for Se."]}, "run_times": {"this_property": ["r²SCAN+rVV10 finite-difference Γ-point phonons with their ground state (7 atoms, 5×5×5 k-mesh): 47 s on 16 vCPUs (AMD EPYC).", "r²SCAN DFPT permittivity and Born charges with their ground state (7 atoms, 5×5×5 k-mesh, further k-points of its own for the field's response): 2.6 min on 4 vCPUs (Intel Xeon Platinum 8488C).", "Together these used 23 vCPU-minutes."]}}